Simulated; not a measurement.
{"formula": "Sc3HfPt2", "space_group": "Pmc2_1", "property": "orbital make-up of the electronic states", "method": {"name": "r²SCAN, with Löwdin's projections of the states", "program": "our DFT code", "known_error": "In our tests on 61 crystals, our DFT code and VASP agreed within 0.05 eV on a centre and 1 point on a share nine times in ten, but another choice of orbitals often changes a share by 10 to 60% of itself, and typically moves a centre by 0.1 eV, or by 0.3 for an early metal's d and 0.7 for a metal's p."}, "notes": ["Our DFT code projects the states on free atoms' orbitals, made orthogonal by Löwdin's method, and our own script averages over energy, so counts and shares are approximate.", "A shell's centre is the mean energy of the middle 80% of its filled states, over all its element's atoms, and its marks are the means around their 10% and 90% points. Its count includes its share of the bonds, so a formally empty shell has one too.", "Energies are from the Fermi level, and states are counted down to −12 eV, or −17 for Sc 3d and Hf 5d. A shell may have gaps between its marks, so its centre is a mean and needn't be a level. Weight in a distant band can pull a mark far out, and the centre too.", "Densities of states are of both spins, and are converged to about 5%, except beside narrow peaks and in dips. Those at the Fermi level are averaged over about 0.1 eV, so beside a steep edge they take in its tail.", "The rest of the states lies in shells that aren't named, such as most elements' outer s, or in no orbital, as between the atoms. Most metals' empty p shells aren't projected on, so their neighbours' counts and shares take in part of that weight.", "The d shell of Sc is wide enough to take in part of the neighbours' states, so its weight in the filled states and at the Fermi level can be too high.", "These states are calculated without spin–orbit coupling, which would split Hf 5d and Pt 5d."], "structure": {"cell": {"a": 4.516, "b": 8.236, "c": 6.51}, "sites": [["Sc", "2a", 0, 0.077, 0], ["Sc", "2a", 0, 0.3266, 0.3646], ["Sc", "2b", 0.5, 0.1693, 0.6604], ["Hf", "2b", 0.5, 0.4247, 0.0212], ["Pt", "2a", 0, 0.3504, 0.7783], ["Pt", "2b", 0.5, 0.1576, 0.2503]], "relaxed_in": "r²SCAN", "starting_structure": "a calculated one from the Alexandria database"}, "values": {"filled_shells": {"Sc 3d": {"electrons_per_atom": 1.9, "centre_eV": -1.95, "lower_mark_eV": -4.5, "upper_mark_eV": -0.2}, "Hf 5d": {"electrons_per_atom": 3.0, "centre_eV": -2.2, "lower_mark_eV": -4.7, "upper_mark_eV": -0.3}, "Pt 5d": {"electrons_per_atom": 8.9, "centre_eV": -3.99, "lower_mark_eV": -4.6, "upper_mark_eV": -3.3}}, "states_at_the_fermi_level_per_eV_per_atom": 0.84, "mean_states_per_eV_per_atom_in_ranges_from_the_fermi_level": {"−1.5 to 0 eV": 0.69, "−0.3 to 0 eV": 0.84, "0 to 0.3 eV": 0.77, "0 to 1.5 eV": 0.91}, "shares_at_the_fermi_level_percent": {"Sc 3d": 52, "Hf 5d": 18, "Pt 5d": 5, "the rest": 25}, "states_at_the_fermi_level_per_eV_per_atom_of_its_element": {"Sc 3d": 0.87, "Hf 5d": 0.9, "Pt 5d": 0.13}}, "ground_state": {"method": "r²SCAN", "program": "our DFT code", "energy_above_hull_meV_per_atom": 36, "magnetic_order": "none"}, "notes_on_the_results": {"notes": ["Within 1.5 eV of the Fermi level the density of states, per eV and atom and averaged over about 0.1 eV, is highest (1.95) at the upper end of that range. Within 1.5 eV of the Fermi level it is lowest (0.26) at +0.75 eV."]}, "run_times": {"this_property": ["Our DFT code, r²SCAN single point with density of states (12 atoms, 240 k-points, 1,200-point k-mesh for the density of states): 83 s on 16 vCPUs (AMD EPYC)."]}}